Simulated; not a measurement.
{"series": "H at one Si vacancy (at Si97, a vacancy of Si) in a stack of Si₂N₂O on Si(001), by the number of passivating atoms", "what_changes": "the number of passivating atoms", "about": "These values are gathered from the members' own records, and the series may have further members that aren't given here. A pair of members is compared in the methods that have both. The methods disagree on it if two put it in opposite orders, each by more than any stated margin, and it's otherwise too close to tell if one is within that margin. Signs are counted likewise. A percentage is null where the mean size is within the margin. Agreement between methods doesn't show that they're right.", "quantities": [{"quantity": "the binding energy against the free atoms or radicals, in eV, with the Fermi level at mid-gap in Si", "methods_and_checks": ["Plane-wave PAW DFT, with waves that fade out about a cutoff of 510 eV and end at 561, the one k-point (¼, ¼, ¼) and 0.01 eV of Gaussian smearing. The meta-GGA r²SCAN and the screened hybrid HSE06 each relaxed all the atoms, at a fixed lattice. The learned potential PET-MAD proposed the forms. Each defect is in its lowest held charge, and a group such as OH is whole unless a note says otherwise. A layer's band edges are calculated apart, in the same functional on a k-mesh, and lined up by the potential at its inner atoms. They are the bulk material's, and lack a thin layer's confinement, though a monolayer's are those of the lone sheet. A crystal's have r²SCAN's shift from spin–orbit coupling, which nothing else has, and a glass's lie in the tails of its bands. Against 10 measured activation energies of H₂'s reaction with dangling bonds and of the H's loss, with zero-point terms, HSE06 was 0.35 eV off on average (16% of their size). That missed our marks, but beat predicting no change between like cases. The others' mean misses were: HISS 0.36 eV (17%), r²SCAN 0.39 eV (18%). At the Si and Ge of a channel, its barriers counted from H₂ in the gas were on average 0.33 eV too low (21%), and its energies to free an H atom 0.48 eV too high (18%). Some of the measured barriers count from H₂ dissolved in the oxide, which could move that first error by 0.1 eV (6%) either way. Those are all in Si, SiGe, SiC or SiO₂, and no other material's, passivant's or step's energy was checked. r²SCAN's anharmonic X–H stretches were on average 2.6% from 12 measured ones, some of them on free surfaces. That failed our check, as it did no better between like cases than predicting no change. Against 10 measured levels of dangling bonds at Si and SiC under SiO₂, HSE06 was 0.58 eV off on average (28% of the gap). That failed our check, as it did no better between like cases than predicting no change. On Si its +1/0 levels were on average 0.31 eV too low (28%), and its 0/−1 levels 0.13 eV too high (12%). On SiC those of a C adatom over a second-layer C, which may not be the measured centre, were 2.01 eV too high (62%). Against 46 measured levels of main-group defects in bulk crystals, placed in the middle of such stacks' channels, HSE06 gave a value for 43, and was 0.13 eV off on average (7% of the gap). That missed our marks, but beat predicting no change between like cases. Against 24 measured levels of transition metals placed likewise, HSE06 was 0.18 eV off on average (13% of the gap). That passed our check. Against 9 measured levels in insulators, which are less surely assigned, HSE06 gave a value for 7, and was 0.54 eV off on average (8% of the insulator's calculated gap), mostly too low. That missed our marks, but beat predicting no change between like cases. Against 36 measured valence offsets at insulators, HSE06 was 0.73 eV off on average (36% of their size), mostly too low. That missed our marks, but beat predicting no change between like cases. HSE06's isotropic hyperfine couplings were a median of 22% from 9 measured ones. That missed our marks, but beat predicting no change between like cases."], "members": [{"member": "H", "note": "Bare: In r²SCAN charge +2 lies 0.96 eV lower, by its relaxation alone, once the defect has moved to a site nearby, which isn't counted here. Bare: In r²SCAN charge −1 lies 0.34 eV lower, by its relaxation alone, once the defect has moved to a site nearby, which isn't counted here.", "HSE06": 3.27, "HISS": 3.38, "r²SCAN": 3.28}, {"member": "2 H", "note": "At mid-gap HSE06 has the charge 0 when bare, and +1 with the passivant. Bare: In r²SCAN charge +2 lies 1.04 eV lower, by its relaxation alone, once the defect has moved to a site nearby, which isn't counted here. Bare: In r²SCAN charge −1 lies 0.36 eV lower, by its relaxation alone, once the defect has moved to a site nearby, which isn't counted here. ", "HSE06": 7.09, "HISS": 7.5, "r²SCAN": 7.0}, {"member": "3 H", "note": "At mid-gap HSE06 has the charge 0 when bare, and +1 with the passivant. Bare: In r²SCAN charge +2 lies 1.04 eV lower, by its relaxation alone, once the defect has moved to a site nearby, which isn't counted here. Bare: In r²SCAN charge −1 lies 0.36 eV lower, by its relaxation alone, once the defect has moved to a site nearby, which isn't counted here. With the passivant: In charge −1 the atoms ended in different forms in HSE06 and r²SCAN, so part of their difference is one of structure. With the passivant: In HSE06 the far atoms' potential fits the model of charge −1 poorly, so its correction is less sure.", "HSE06": 10.42, "HISS": 10.92, "r²SCAN": 10.33}, {"member": "4 H", "note": "Bare: In r²SCAN charge +2 lies 0.96 eV lower, by its relaxation alone, once the defect has moved to a site nearby, which isn't counted here. Bare: In r²SCAN charge −1 lies 0.34 eV lower, by its relaxation alone, once the defect has moved to a site nearby, which isn't counted here.", "HSE06": 12.95, "HISS": 13.3, "r²SCAN": 12.96}], "agreement": {"margin": 0.05, "all methods": {"on_each_member's_sign": {"agree": 4, "disagree": 0}, "on_each_pair's_order": {"agree": 6, "disagree": 0}}, "HISS against HSE06": {"on_each_member's_sign": {"agree": 4, "disagree": 0}, "on_each_pair's_order": {"agree": 6, "disagree": 0}, "mean_difference": 0.343, "mean_absolute_difference_as_percent_of_the_mean_size": 4.1, "mean_absolute_difference_in_changes_between_members_as_percent_of_their_mean_size": 3.8}, "r²SCAN against HSE06": {"on_each_member's_sign": {"agree": 4, "disagree": 0}, "on_each_pair's_order": {"agree": 6, "disagree": 0}, "mean_difference": -0.04, "mean_absolute_difference_as_percent_of_the_mean_size": 0.6, "mean_absolute_difference_in_changes_between_members_as_percent_of_their_mean_size": 1.2}}}, {"quantity": "the energy that passivation takes up, in eV, with atoms exchanged with their elements and the Fermi level at mid-gap in Si", "methods_and_checks": ["Plane-wave PAW DFT, with waves that fade out about a cutoff of 510 eV and end at 561, the one k-point (¼, ¼, ¼) and 0.01 eV of Gaussian smearing. The meta-GGA r²SCAN and the screened hybrid HSE06 each relaxed all the atoms, at a fixed lattice. The learned potential PET-MAD proposed the forms. Each defect is in its lowest held charge, and a group such as OH is whole unless a note says otherwise. A layer's band edges are calculated apart, in the same functional on a k-mesh, and lined up by the potential at its inner atoms. They are the bulk material's, and lack a thin layer's confinement, though a monolayer's are those of the lone sheet. A crystal's have r²SCAN's shift from spin–orbit coupling, which nothing else has, and a glass's lie in the tails of its bands. Against 10 measured activation energies of H₂'s reaction with dangling bonds and of the H's loss, with zero-point terms, HSE06 was 0.35 eV off on average (16% of their size). That missed our marks, but beat predicting no change between like cases. The others' mean misses were: HISS 0.36 eV (17%), r²SCAN 0.39 eV (18%). At the Si and Ge of a channel, its barriers counted from H₂ in the gas were on average 0.33 eV too low (21%), and its energies to free an H atom 0.48 eV too high (18%). Some of the measured barriers count from H₂ dissolved in the oxide, which could move that first error by 0.1 eV (6%) either way. Those are all in Si, SiGe, SiC or SiO₂, and no other material's, passivant's or step's energy was checked. r²SCAN's anharmonic X–H stretches were on average 2.6% from 12 measured ones, some of them on free surfaces. That failed our check, as it did no better between like cases than predicting no change. Against 10 measured levels of dangling bonds at Si and SiC under SiO₂, HSE06 was 0.58 eV off on average (28% of the gap). That failed our check, as it did no better between like cases than predicting no change. On Si its +1/0 levels were on average 0.31 eV too low (28%), and its 0/−1 levels 0.13 eV too high (12%). On SiC those of a C adatom over a second-layer C, which may not be the measured centre, were 2.01 eV too high (62%). Against 46 measured levels of main-group defects in bulk crystals, placed in the middle of such stacks' channels, HSE06 gave a value for 43, and was 0.13 eV off on average (7% of the gap). That missed our marks, but beat predicting no change between like cases. Against 24 measured levels of transition metals placed likewise, HSE06 was 0.18 eV off on average (13% of the gap). That passed our check. Against 9 measured levels in insulators, which are less surely assigned, HSE06 gave a value for 7, and was 0.54 eV off on average (8% of the insulator's calculated gap), mostly too low. That missed our marks, but beat predicting no change between like cases. Against 36 measured valence offsets at insulators, HSE06 was 0.73 eV off on average (36% of their size), mostly too low. That missed our marks, but beat predicting no change between like cases. HSE06's isotropic hyperfine couplings were a median of 22% from 9 measured ones. That missed our marks, but beat predicting no change between like cases."], "members": [{"member": "H", "note": "Bare: In r²SCAN charge +2 lies 0.96 eV lower, by its relaxation alone, once the defect has moved to a site nearby, which isn't counted here. Bare: In r²SCAN charge −1 lies 0.34 eV lower, by its relaxation alone, once the defect has moved to a site nearby, which isn't counted here.", "HSE06": -1.01, "HISS": -1.11, "r²SCAN": -0.94}, {"member": "2 H", "note": "At mid-gap HSE06 has the charge 0 when bare, and +1 with the passivant. Bare: In r²SCAN charge +2 lies 1.04 eV lower, by its relaxation alone, once the defect has moved to a site nearby, which isn't counted here. Bare: In r²SCAN charge −1 lies 0.36 eV lower, by its relaxation alone, once the defect has moved to a site nearby, which isn't counted here. "}, {"member": "3 H", "note": "At mid-gap HSE06 has the charge 0 when bare, and +1 with the passivant. Bare: In r²SCAN charge +2 lies 1.04 eV lower, by its relaxation alone, once the defect has moved to a site nearby, which isn't counted here. Bare: In r²SCAN charge −1 lies 0.36 eV lower, by its relaxation alone, once the defect has moved to a site nearby, which isn't counted here. With the passivant: In charge −1 the atoms ended in different forms in HSE06 and r²SCAN, so part of their difference is one of structure. With the passivant: In HSE06 the far atoms' potential fits the model of charge −1 poorly, so its correction is less sure.", "HISS": -4.13}, {"member": "4 H", "note": "Bare: In r²SCAN charge +2 lies 0.96 eV lower, by its relaxation alone, once the defect has moved to a site nearby, which isn't counted here. Bare: In r²SCAN charge −1 lies 0.34 eV lower, by its relaxation alone, once the defect has moved to a site nearby, which isn't counted here.", "HSE06": -3.89, "HISS": -4.26}]}, {"quantity": "the level +1/0 with the passivant, in eV over the valence edge of Si", "methods_and_checks": ["Plane-wave PAW DFT, with waves that fade out about a cutoff of 510 eV and end at 561, the one k-point (¼, ¼, ¼) and 0.01 eV of Gaussian smearing. The meta-GGA r²SCAN and the screened hybrid HSE06 each relaxed all the atoms, at a fixed lattice. The learned potential PET-MAD proposed the forms. Each defect is in its lowest held charge, and a group such as OH is whole unless a note says otherwise. A layer's band edges are calculated apart, in the same functional on a k-mesh, and lined up by the potential at its inner atoms. They are the bulk material's, and lack a thin layer's confinement, though a monolayer's are those of the lone sheet. A crystal's have r²SCAN's shift from spin–orbit coupling, which nothing else has, and a glass's lie in the tails of its bands. Against 10 measured activation energies of H₂'s reaction with dangling bonds and of the H's loss, with zero-point terms, HSE06 was 0.35 eV off on average (16% of their size). That missed our marks, but beat predicting no change between like cases. The others' mean misses were: HISS 0.36 eV (17%), r²SCAN 0.39 eV (18%). At the Si and Ge of a channel, its barriers counted from H₂ in the gas were on average 0.33 eV too low (21%), and its energies to free an H atom 0.48 eV too high (18%). Some of the measured barriers count from H₂ dissolved in the oxide, which could move that first error by 0.1 eV (6%) either way. Those are all in Si, SiGe, SiC or SiO₂, and no other material's, passivant's or step's energy was checked. r²SCAN's anharmonic X–H stretches were on average 2.6% from 12 measured ones, some of them on free surfaces. That failed our check, as it did no better between like cases than predicting no change. Against 10 measured levels of dangling bonds at Si and SiC under SiO₂, HSE06 was 0.58 eV off on average (28% of the gap). That failed our check, as it did no better between like cases than predicting no change. On Si its +1/0 levels were on average 0.31 eV too low (28%), and its 0/−1 levels 0.13 eV too high (12%). On SiC those of a C adatom over a second-layer C, which may not be the measured centre, were 2.01 eV too high (62%). Against 46 measured levels of main-group defects in bulk crystals, placed in the middle of such stacks' channels, HSE06 gave a value for 43, and was 0.13 eV off on average (7% of the gap). That missed our marks, but beat predicting no change between like cases. Against 24 measured levels of transition metals placed likewise, HSE06 was 0.18 eV off on average (13% of the gap). That passed our check. Against 9 measured levels in insulators, which are less surely assigned, HSE06 gave a value for 7, and was 0.54 eV off on average (8% of the insulator's calculated gap), mostly too low. That missed our marks, but beat predicting no change between like cases. Against 36 measured valence offsets at insulators, HSE06 was 0.73 eV off on average (36% of their size), mostly too low. That missed our marks, but beat predicting no change between like cases. HSE06's isotropic hyperfine couplings were a median of 22% from 9 measured ones. That missed our marks, but beat predicting no change between like cases."], "members": [{"member": "H", "note": "Bare: In r²SCAN charge +2 lies 0.96 eV lower, by its relaxation alone, once the defect has moved to a site nearby, which isn't counted here. Bare: In r²SCAN charge −1 lies 0.34 eV lower, by its relaxation alone, once the defect has moved to a site nearby, which isn't counted here.", "HSE06": 0.07, "HISS": 0.08, "TASK": -0.22, "r²SCAN": -0.11}, {"member": "2 H", "note": "Bare: In r²SCAN charge +2 lies 1.04 eV lower, by its relaxation alone, once the defect has moved to a site nearby, which isn't counted here. Bare: In r²SCAN charge −1 lies 0.36 eV lower, by its relaxation alone, once the defect has moved to a site nearby, which isn't counted here. ", "HSE06": 0.7, "HISS": 1.06, "TASK": 0.52, "r²SCAN": 0.46}, {"member": "3 H", "note": "Bare: In r²SCAN charge +2 lies 1.04 eV lower, by its relaxation alone, once the defect has moved to a site nearby, which isn't counted here. Bare: In r²SCAN charge −1 lies 0.36 eV lower, by its relaxation alone, once the defect has moved to a site nearby, which isn't counted here. With the passivant: In charge −1 the atoms ended in different forms in HSE06 and r²SCAN, so part of their difference is one of structure. With the passivant: In HSE06 the far atoms' potential fits the model of charge −1 poorly, so its correction is less sure.", "HSE06": 0.77, "TASK": 0.62}]}, {"quantity": "the level 0/−1 with the passivant, in eV over the valence edge of Si", "methods_and_checks": ["Plane-wave PAW DFT, with waves that fade out about a cutoff of 510 eV and end at 561, the one k-point (¼, ¼, ¼) and 0.01 eV of Gaussian smearing. The meta-GGA r²SCAN and the screened hybrid HSE06 each relaxed all the atoms, at a fixed lattice. The learned potential PET-MAD proposed the forms. Each defect is in its lowest held charge, and a group such as OH is whole unless a note says otherwise. A layer's band edges are calculated apart, in the same functional on a k-mesh, and lined up by the potential at its inner atoms. They are the bulk material's, and lack a thin layer's confinement, though a monolayer's are those of the lone sheet. A crystal's have r²SCAN's shift from spin–orbit coupling, which nothing else has, and a glass's lie in the tails of its bands. Against 10 measured activation energies of H₂'s reaction with dangling bonds and of the H's loss, with zero-point terms, HSE06 was 0.35 eV off on average (16% of their size). That missed our marks, but beat predicting no change between like cases. The others' mean misses were: HISS 0.36 eV (17%), r²SCAN 0.39 eV (18%). At the Si and Ge of a channel, its barriers counted from H₂ in the gas were on average 0.33 eV too low (21%), and its energies to free an H atom 0.48 eV too high (18%). Some of the measured barriers count from H₂ dissolved in the oxide, which could move that first error by 0.1 eV (6%) either way. Those are all in Si, SiGe, SiC or SiO₂, and no other material's, passivant's or step's energy was checked. r²SCAN's anharmonic X–H stretches were on average 2.6% from 12 measured ones, some of them on free surfaces. That failed our check, as it did no better between like cases than predicting no change. Against 10 measured levels of dangling bonds at Si and SiC under SiO₂, HSE06 was 0.58 eV off on average (28% of the gap). That failed our check, as it did no better between like cases than predicting no change. On Si its +1/0 levels were on average 0.31 eV too low (28%), and its 0/−1 levels 0.13 eV too high (12%). On SiC those of a C adatom over a second-layer C, which may not be the measured centre, were 2.01 eV too high (62%). Against 46 measured levels of main-group defects in bulk crystals, placed in the middle of such stacks' channels, HSE06 gave a value for 43, and was 0.13 eV off on average (7% of the gap). That missed our marks, but beat predicting no change between like cases. Against 24 measured levels of transition metals placed likewise, HSE06 was 0.18 eV off on average (13% of the gap). That passed our check. Against 9 measured levels in insulators, which are less surely assigned, HSE06 gave a value for 7, and was 0.54 eV off on average (8% of the insulator's calculated gap), mostly too low. That missed our marks, but beat predicting no change between like cases. Against 36 measured valence offsets at insulators, HSE06 was 0.73 eV off on average (36% of their size), mostly too low. That missed our marks, but beat predicting no change between like cases. HSE06's isotropic hyperfine couplings were a median of 22% from 9 measured ones. That missed our marks, but beat predicting no change between like cases."], "members": [{"member": "H", "note": "Bare: In r²SCAN charge +2 lies 0.96 eV lower, by its relaxation alone, once the defect has moved to a site nearby, which isn't counted here. Bare: In r²SCAN charge −1 lies 0.34 eV lower, by its relaxation alone, once the defect has moved to a site nearby, which isn't counted here.", "HSE06": 0.76, "r²SCAN": 0.57}, {"member": "2 H", "note": "Bare: In r²SCAN charge +2 lies 1.04 eV lower, by its relaxation alone, once the defect has moved to a site nearby, which isn't counted here. Bare: In r²SCAN charge −1 lies 0.36 eV lower, by its relaxation alone, once the defect has moved to a site nearby, which isn't counted here. "}, {"member": "3 H", "note": "Bare: In r²SCAN charge +2 lies 1.04 eV lower, by its relaxation alone, once the defect has moved to a site nearby, which isn't counted here. Bare: In r²SCAN charge −1 lies 0.36 eV lower, by its relaxation alone, once the defect has moved to a site nearby, which isn't counted here. With the passivant: In charge −1 the atoms ended in different forms in HSE06 and r²SCAN, so part of their difference is one of structure. With the passivant: In HSE06 the far atoms' potential fits the model of charge −1 poorly, so its correction is less sure."}]}, {"quantity": "the level −1/−2 with the passivant, in eV over the valence edge of Si", "methods_and_checks": ["Plane-wave PAW DFT, with waves that fade out about a cutoff of 510 eV and end at 561, the one k-point (¼, ¼, ¼) and 0.01 eV of Gaussian smearing. The meta-GGA r²SCAN and the screened hybrid HSE06 each relaxed all the atoms, at a fixed lattice. The learned potential PET-MAD proposed the forms. Each defect is in its lowest held charge, and a group such as OH is whole unless a note says otherwise. A layer's band edges are calculated apart, in the same functional on a k-mesh, and lined up by the potential at its inner atoms. They are the bulk material's, and lack a thin layer's confinement, though a monolayer's are those of the lone sheet. A crystal's have r²SCAN's shift from spin–orbit coupling, which nothing else has, and a glass's lie in the tails of its bands. Against 10 measured activation energies of H₂'s reaction with dangling bonds and of the H's loss, with zero-point terms, HSE06 was 0.35 eV off on average (16% of their size). That missed our marks, but beat predicting no change between like cases. The others' mean misses were: HISS 0.36 eV (17%), r²SCAN 0.39 eV (18%). At the Si and Ge of a channel, its barriers counted from H₂ in the gas were on average 0.33 eV too low (21%), and its energies to free an H atom 0.48 eV too high (18%). Some of the measured barriers count from H₂ dissolved in the oxide, which could move that first error by 0.1 eV (6%) either way. Those are all in Si, SiGe, SiC or SiO₂, and no other material's, passivant's or step's energy was checked. r²SCAN's anharmonic X–H stretches were on average 2.6% from 12 measured ones, some of them on free surfaces. That failed our check, as it did no better between like cases than predicting no change. Against 10 measured levels of dangling bonds at Si and SiC under SiO₂, HSE06 was 0.58 eV off on average (28% of the gap). That failed our check, as it did no better between like cases than predicting no change. On Si its +1/0 levels were on average 0.31 eV too low (28%), and its 0/−1 levels 0.13 eV too high (12%). On SiC those of a C adatom over a second-layer C, which may not be the measured centre, were 2.01 eV too high (62%). Against 46 measured levels of main-group defects in bulk crystals, placed in the middle of such stacks' channels, HSE06 gave a value for 43, and was 0.13 eV off on average (7% of the gap). That missed our marks, but beat predicting no change between like cases. Against 24 measured levels of transition metals placed likewise, HSE06 was 0.18 eV off on average (13% of the gap). That passed our check. Against 9 measured levels in insulators, which are less surely assigned, HSE06 gave a value for 7, and was 0.54 eV off on average (8% of the insulator's calculated gap), mostly too low. That missed our marks, but beat predicting no change between like cases. Against 36 measured valence offsets at insulators, HSE06 was 0.73 eV off on average (36% of their size), mostly too low. That missed our marks, but beat predicting no change between like cases. HSE06's isotropic hyperfine couplings were a median of 22% from 9 measured ones. That missed our marks, but beat predicting no change between like cases."], "members": [{"member": "H", "note": "Bare: In r²SCAN charge +2 lies 0.96 eV lower, by its relaxation alone, once the defect has moved to a site nearby, which isn't counted here. Bare: In r²SCAN charge −1 lies 0.34 eV lower, by its relaxation alone, once the defect has moved to a site nearby, which isn't counted here.", "HSE06": 1.11, "TASK": 0.97, "r²SCAN": 0.84}, {"member": "2 H", "note": "Bare: In r²SCAN charge +2 lies 1.04 eV lower, by its relaxation alone, once the defect has moved to a site nearby, which isn't counted here. Bare: In r²SCAN charge −1 lies 0.36 eV lower, by its relaxation alone, once the defect has moved to a site nearby, which isn't counted here. ", "HSE06": 1.38, "HISS": 1.71}]}, {"quantity": "the level +2/+1 with the passivant, in eV over the valence edge of Si", "methods_and_checks": ["Plane-wave PAW DFT, with waves that fade out about a cutoff of 510 eV and end at 561, the one k-point (¼, ¼, ¼) and 0.01 eV of Gaussian smearing. The meta-GGA r²SCAN and the screened hybrid HSE06 each relaxed all the atoms, at a fixed lattice. The learned potential PET-MAD proposed the forms. Each defect is in its lowest held charge, and a group such as OH is whole unless a note says otherwise. A layer's band edges are calculated apart, in the same functional on a k-mesh, and lined up by the potential at its inner atoms. They are the bulk material's, and lack a thin layer's confinement, though a monolayer's are those of the lone sheet. A crystal's have r²SCAN's shift from spin–orbit coupling, which nothing else has, and a glass's lie in the tails of its bands. Against 10 measured activation energies of H₂'s reaction with dangling bonds and of the H's loss, with zero-point terms, HSE06 was 0.35 eV off on average (16% of their size). That missed our marks, but beat predicting no change between like cases. The others' mean misses were: HISS 0.36 eV (17%), r²SCAN 0.39 eV (18%). At the Si and Ge of a channel, its barriers counted from H₂ in the gas were on average 0.33 eV too low (21%), and its energies to free an H atom 0.48 eV too high (18%). Some of the measured barriers count from H₂ dissolved in the oxide, which could move that first error by 0.1 eV (6%) either way. Those are all in Si, SiGe, SiC or SiO₂, and no other material's, passivant's or step's energy was checked. r²SCAN's anharmonic X–H stretches were on average 2.6% from 12 measured ones, some of them on free surfaces. That failed our check, as it did no better between like cases than predicting no change. Against 10 measured levels of dangling bonds at Si and SiC under SiO₂, HSE06 was 0.58 eV off on average (28% of the gap). That failed our check, as it did no better between like cases than predicting no change. On Si its +1/0 levels were on average 0.31 eV too low (28%), and its 0/−1 levels 0.13 eV too high (12%). On SiC those of a C adatom over a second-layer C, which may not be the measured centre, were 2.01 eV too high (62%). Against 46 measured levels of main-group defects in bulk crystals, placed in the middle of such stacks' channels, HSE06 gave a value for 43, and was 0.13 eV off on average (7% of the gap). That missed our marks, but beat predicting no change between like cases. Against 24 measured levels of transition metals placed likewise, HSE06 was 0.18 eV off on average (13% of the gap). That passed our check. Against 9 measured levels in insulators, which are less surely assigned, HSE06 gave a value for 7, and was 0.54 eV off on average (8% of the insulator's calculated gap), mostly too low. That missed our marks, but beat predicting no change between like cases. Against 36 measured valence offsets at insulators, HSE06 was 0.73 eV off on average (36% of their size), mostly too low. That missed our marks, but beat predicting no change between like cases. HSE06's isotropic hyperfine couplings were a median of 22% from 9 measured ones. That missed our marks, but beat predicting no change between like cases."], "members": [{"member": "2 H", "note": "Bare: In r²SCAN charge +2 lies 1.04 eV lower, by its relaxation alone, once the defect has moved to a site nearby, which isn't counted here. Bare: In r²SCAN charge −1 lies 0.36 eV lower, by its relaxation alone, once the defect has moved to a site nearby, which isn't counted here. ", "HSE06": -0.12, "HISS": -0.26, "TASK": -0.34, "r²SCAN": -0.37}, {"member": "3 H", "note": "Bare: In r²SCAN charge +2 lies 1.04 eV lower, by its relaxation alone, once the defect has moved to a site nearby, which isn't counted here. Bare: In r²SCAN charge −1 lies 0.36 eV lower, by its relaxation alone, once the defect has moved to a site nearby, which isn't counted here. With the passivant: In charge −1 the atoms ended in different forms in HSE06 and r²SCAN, so part of their difference is one of structure. With the passivant: In HSE06 the far atoms' potential fits the model of charge −1 poorly, so its correction is less sure.", "HSE06": -0.04, "HISS": 0.05, "TASK": -0.28, "r²SCAN": -0.26}], "agreement": {"margin": 0.05, "HISS against HSE06": {"on_each_member's_sign": {"agree": 1, "disagree": 0, "too_close_to_tell": 1}, "on_each_pair's_order": {"agree": 1, "disagree": 0}, "mean_difference": -0.025, "mean_absolute_difference_as_percent_of_the_mean_size": 143.8, "mean_absolute_difference_in_changes_between_members_as_percent_of_their_mean_size": 287.5}, "TASK against HSE06": {"on_each_member's_sign": {"agree": 1, "disagree": 0, "too_close_to_tell": 1}, "on_each_pair's_order": {"agree": 1, "disagree": 0}, "mean_difference": -0.23, "mean_absolute_difference_as_percent_of_the_mean_size": 287.5, "mean_absolute_difference_in_changes_between_members_as_percent_of_their_mean_size": 25.0}, "r²SCAN against HSE06": {"on_each_member's_sign": {"agree": 1, "disagree": 0, "too_close_to_tell": 1}, "on_each_pair's_order": {"agree": 1, "disagree": 0}, "mean_difference": -0.235, "mean_absolute_difference_as_percent_of_the_mean_size": 293.8, "mean_absolute_difference_in_changes_between_members_as_percent_of_their_mean_size": 37.5}}}]}